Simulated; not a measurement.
{"formula": "CsBiBrF3", "space_group": "C2/m", "property": "relaxed structure and formation energy", "method": {"name": "r²SCAN", "program": "dft", "known_error": "On oxides and halides in our tests, it missed measured formation enthalpies by 0.07 eV per atom and volumes by 1% on average. Its competing phases and elements may have used any of our builds. Put on one zero, their energies agreed within 0.13 meV per atom in nine of ten, but about one magnetic run in fifty ended in another state."}, "notes": ["The values with spin–orbit coupling rest on a further run, with no atom moved. All the others leave it out. In our tests on four compounds of Pb, formation energies lay 0.12 eV per atom below measured enthalpies on average without the coupling, and 0.03 below with it.", "The hull is built from a list of measured and predicted phases of these elements, in the same method. Most of those were relaxed by a learned potential and then loosely by DFT, which in a few left the potential's cell as it was.", "Without spin–orbit coupling, which lowers free atoms of Tl, Pb, Bi and Po, the cohesive energy is too high.", "A label such as F1 counts that element's sites, in the structure's order.", "The formation energy is relative to bcc Cs, rhombohedral Bi, solid Br₂ and F₂ molecules.", "Our list of phases has no other structure of this formula, so none was compared.", "Without spin–orbit coupling, the gap in r²SCAN of a compound of Pb, Bi or Po can be far wider than the real one, as it is in PbTe and Bi₂Te₃.", "With spin–orbit coupling a gap in r²SCAN is usually too narrow, so it needn't be nearer the real one than the gap without."], "values": {"formation_energy_eV_per_atom": -2.399, "energy_above_hull_meV_per_atom": 30, "cohesive_energy_eV_per_atom": 3.55, "band_gap_eV": 4.27, "gap_is_direct": false, "least_direct_gap_eV": 4.52, "density_g_per_cm3": 5.41, "volume_Å3_per_atom": 24.47, "magnetic_order": "none", "formation_energy_with_spin_orbit_eV_per_atom": -2.312, "band_gap_with_spin_orbit_eV": 3.55, "least_direct_gap_with_spin_orbit_eV": 3.75, "dimensions_of_bonding": 3, "is_polar": false, "nearest_neighbours_Å": {"Bi–F": 2.09, "Cs–F": 3.0, "Bi–Br": 3.03}, "neighbours": {"Cs": "8 F at 3.00 to 3.63 Å and 2 Br at 3.85 Å [3 more F at 3.80 to 3.92 Å]", "Bi": "4 F (1 at 2.09, 1 at 2.12 and 2 at 2.27 Å) and 3 Br (1 at 3.03 and 2 at 3.38 Å)", "Br": "3 Bi (1 at 3.03 and 2 at 3.38 Å) and 2 Cs at 3.85 Å", "F1": "2 Bi at 2.27 Å (146° apart) and 1 Cs at 3.25 Å", "F2": "1 Bi at 2.12 Å and 2 Cs at 3.00 Å", "F3": "1 Bi at 2.09 Å and 4 Cs (2 at 3.18 and 2 at 3.25 Å)"}, "shortest_distances_of_other_pairs_Å": {"Cs–Cs": 3.91}, "lowest_mixture_of_other_formulas": [{"formula": "CsBi3F10", "space_group": "Fm-3m", "share_of_atoms": 0.7, "formation_energy_eV_per_atom": -2.697, "structure_is_from": "Alexandria"}, {"formula": "Cs3BiBr6", "space_group": "P4_2/m", "share_of_atoms": 0.167, "formation_energy_eV_per_atom": -1.627, "structure_is_from": "OQMD"}, {"formula": "CsBr", "space_group": "Pm-3m", "share_of_atoms": 0.133, "formation_energy_eV_per_atom": -2.027, "structure_is_from": "the Materials Project"}], "energy_above_that_mixture_meV_per_atom": 30}, "structure": {"cell": {"a": 19.246, "b": 4.337, "c": 7.137, "beta": 99.66}, "sites": [["Cs", "4i", 0.0529, 0, 0.2589], ["Bi", "4i", 0.347, 0, 0.1874], ["Br", "4i", 0.2839, 0, 0.7681], ["F", "4i", 0.1183, 0, 0.8099], ["F", "4i", 0.4179, 0, 0.4486], ["F", "4i", 0.4374, 0, 0.0619]], "relaxed_in": "r²SCAN", "before_relaxation": {"source": "a calculated one from the Alexandria database", "space_group": "P-1", "cell": {"a": 4.385, "b": 7.985, "c": 9.838, "alpha": 105.97, "beta": 100.94, "gamma": 94.36}, "sites": [["Cs", "2i", 0.0156, 0.2669, 0.1271], ["Bi", "2i", 0.3365, 0.1893, 0.7031], ["Br", "2i", 0.2861, 0.793, 0.5543], ["F", "2i", 0.1359, 0.7877, 0.2216], ["F", "2i", 0.396, 0.1113, 0.8971], ["F", "2i", 0.4218, 0.4667, 0.813]]}}, "notes_on_the_results": {"notes": ["DFT reaches this structure both by itself and after a learned potential has taken the relaxation's first steps. No distortion of lower symmetry was looked for, except any that an order of spins or orbitals brings, so the crystal may be unstable against one.", "The crystal's relaxation began in space group P-1 with 12 atoms in the primitive cell, and ended within 0.03 Å of the higher symmetry of space group C2/m.", "Through its 3 Br and 4 F, Bi shares edges with 4 Bi. That count leaves out Cs.", "No moments survive from a start with parallel spins.", "The band gap is indirect, from a point near k = (0.04, 0.24, 0) to the zone-boundary point k = (1, 0, −0.5). The least direct gap lies at the zone-boundary point k = (1, 0, −0.5). Here k is in the reciprocal axes of the conventional cell."]}, "run_times": {"relaxation_and_ground_state": ["The learned potential PET-MAD, first guess at the structure, which DFT may not use (12 atoms): 12 s on 4 vCPUs (Intel Xeon).", "r²SCAN single point, 3 runs (12 atoms): from 15 s (20 k-points) to 32 s (36 k-points, spin-polarised) on 4 vCPUs (Intel Xeon), summing to 78 s.", "r²SCAN relaxation, 4 runs (12 atoms): from 4 s (36 k-points, 2 steps) to 19 s (144 k-points, 2 steps) on 16 vCPUs, summing to 54 s.", "r²SCAN relaxation (12 atoms, 20 k-points, 2 steps): 21 s on 4 vCPUs (Intel Xeon).", "r²SCAN single point with band energies (12 atoms, 36 k-points, bands at 129 k-points): 4 s on 16 vCPUs (AMD EPYC).", "r²SCAN single point with band energies (12 atoms, 36 k-points, bands at 38 k-points): 30 s on 4 vCPUs (Intel Xeon).", "r²SCAN+SOC single point with band energies, 2 runs (12 atoms, 20 k-points): 5 s (bands at 15 k-points) and 18 s (with a search for the band edges over many further k-points) on 16 vCPUs.", "Together these used 31 vCPU-minutes."]}}